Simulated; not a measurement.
{"formula": "Ni2NbSn", "space_group": "Fm-3m", "property": "surface energy and work function", "of": {"face": "(1 0 0)", "termination": "half a plane of NbSn, with 2 Ni at 1.54 Å beneath it as cut"}, "method": {"name": "r²SCAN on a slab", "program": "dft", "known_error": "In our r²SCAN tests, work functions were 0.2 eV too low on average and up to 0.7 (37 faces of 16 crystals), and five elements' mean surface energies within 21% of measurement; compounds' are untested."}, "notes": ["The slab has no spin, so any moment that Ni would take up at the face is left out.", "The surface stress is rough: in our test on one face of a metal, it went from 0.8 to 1.9 N/m with the mesh and the thickness.", "The cut leaves half of one plane on each side, and a face that ends in a whole plane can have very different values.", "The cut breaks 21.2 Nb–Sn (3.07 Å), 21.2 Ni–Nb (2.66 Å), 21.2 Ni–Sn (2.66 Å) and 10.6 Ni–Ni (3.07 Å) bonds per nm², for the two new faces together.", "The slab is bare and stoichiometric. A learned potential (PET-OMat) chose its cut and starting positions, from which r²SCAN relaxed it. A reconstruction may have been missed, and no other thickness was tried.", "The values leave out spin–orbit coupling.", "The remaining notes are on the crystal's structure and ground state.", "A real form can lie above another if it is made at high pressure or temperature. DFT can also misrank two forms, as r²SCAN puts rutile above anatase, and hcp Co above bcc."], "values": {"surface_energy_J_per_m2": 1.85, "work_function_eV": 3.81, "tensile_surface_stress_averaged_over_directions_N_per_m": 1.7, "outer_atoms_move_out_from_slab_middle_A": {"Nb": -0.11, "Sn": -0.05}}, "structure": {"cell": {"a": 6.149}, "sites": [["Ni", "8c", 0.25, 0.25, 0.25], ["Nb", "4a", 0, 0, 0], ["Sn", "4b", 0.5, 0.5, 0.5]], "relaxed_in": "r²SCAN", "starting_structure": "a measured one from the Crystallography Open Database", "slab": {"atoms": 40, "thickness_A": 15.4, "surface_cell": {"a": 6.15, "b": 6.15, "gamma": 90.0}}}, "ground_state": {"method": "r²SCAN", "program": "dft", "energy_above_hull_meV_per_atom": 88, "magnetic_order": "none"}, "notes_on_the_results": {"notes": ["Another cut of this face gives 1.99 J/m², as the mean of its two sides.", "Another cut of this face gives 1.93 J/m².", "The remaining notes are on the crystal's structure and ground state.", "Another structure of this formula, one from Alexandria in space group P6_3/mmc, lies 47 meV per atom below the crystal."]}, "run_times": {"this_property": ["The learned potential PET-OMat, first guess at the structure, which DFT may not use (4 atoms): 8 s on 4 vCPUs (Intel Xeon).", "The learned potential PET-OMat, screening and relaxations of candidate slabs, 3 runs (at most 112 atoms): from 33 s (1 face) to 2.0 min (8 faces) on 16 vCPUs, summing to 3.4 min.", "r²SCAN relaxation in a fixed cell, 6 runs (cell with vacuum): from 18 s (16 atoms, 81 k-points, 5 steps) to 77 s (40 atoms, 36 k-points, 5 steps) on 16 vCPUs (AMD EPYC), summing to 4.7 min.", "r²SCAN single point, 6 runs: from 25 s (20 atoms, 169 k-points, cell with vacuum) to 87 s (40 atoms, 81 k-points, cell with vacuum) on 16 vCPUs (AMD EPYC), summing to 5.8 min.", "r²SCAN single point, 5 runs: from 41 s (4 atoms, 3,211 k-points) to 74 s (4 atoms, 3,510 k-points) on 4 vCPUs (AMD EPYC), summing to 5.0 min.", "Together these used 4.0 vCPU-hours.", "These runs were for 6 cuts of its faces together."]}}